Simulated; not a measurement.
{"formula": "FeTaSe3", "space_group": "P2_1/m", "property": "plasma frequency and Fermi velocity", "method": {"name": "r²SCAN+rVV10", "program": "The DFT code and BoltzTraP2 26.3.1", "known_error": "In our tests on 28 metals, its plasma frequencies missed the measured ones by 13% in the median and were mostly too high, most of all in the magnets Fe and FeSn, at 1.7 and 2.6 times the measured."}, "notes": ["BoltzTraP2 interpolated the bands from 5404 irreducible k-points. The sums over the Fermi surface are at 300 K, without spin–orbit coupling. The plasma frequency is Drude's, unscreened. All electrons are taken to have one mean free path λ, which isn't calculated. Correlations that make electrons heavier are left out.", "These are the figures of the magnetic order that is given, and can change much with that order.", "The remaining notes are on the crystal's structure and ground state.", "A non-collinear magnetic order, of which none was calculated, may be lower.", "r²SCAN+rVV10 can give a metal moments that are too large, or that the real one lacks, and can choose the wrong order."], "caution": "Some of these results are doubtful; see the notes after them.", "structure": {"cell": {"a": 6.998, "b": 3.51, "c": 9.862, "beta": 115.47}, "sites": [["Fe", "2e", 0.04, 0.25, 0.4051], ["Ta", "2e", 0.9627, 0.25, 0.812], ["Se", "2e", 0.2211, 0.25, 0.6794], ["Se", "2e", 0.3206, 0.25, 0.3326], ["Se", "2e", 0.7788, 0.25, 0.0001]], "relaxed_in": "r²SCAN+rVV10", "starting_structure": "a calculated one, made by putting other elements into a structure from the Materials Project or the Crystallography Open Database and relaxing it with the learned potential PET-OMat"}, "values": {"plasma_frequency_eV": 0.61, "rms_fermi_velocity_1e5_m_per_s": 1.93, "resistivity_times_mean_free_path_1e-16_ohm_m2": 291, "lowest_plasma_frequency_eV": 0.26, "highest_plasma_frequency_eV": 0.86, "resistivity_times_mean_free_path_along_best_axis_1e-16_ohm_m2": 162, "resistivity_times_mean_free_path_along_worst_axis_1e-16_ohm_m2": 992}, "ground_state": {"method": "r²SCAN+rVV10", "program": "dft", "energy_above_hull_meV_per_atom": 11, "magnetic_order": "antiferromagnetic"}, "notes_on_the_results": {"notes": ["The plasma frequency is 0.86 eV along b, 0.55 at 5° from c and 0.26 at 5° from the normal to the bc plane, with a root mean square of 0.61. On their own k-mesh, these sums have 0.084 states per eV and atom at the Fermi level.", "The resistivity times λ is 162 × 10⁻¹⁶ Ω m² along b, 319 at 12° from c and 992 at 12° from the normal to the bc plane, with a harmonic mean of 291.", "In this method it has few carriers, whose number rests on a slight overlap of the bands, so these figures are only rough.", "The remaining notes are on the crystal's structure and ground state.", "The ground state's bands, in r²SCAN+rVV10, touch or overlap only slightly, and that functional can close a real gap."]}, "run_times": {"this_property": ["r²SCAN+rVV10 single point with band energies, 18 runs (10 atoms, 480 k-points, spin-polarised): from 48 s (bands at 96 k-points) to 1.7 min (bands at 676 k-points) on 16 vCPUs (AMD EPYC), summing to 24 min.", "BoltzTraP2, band interpolation and Boltzmann transport, 4 runs (10 atoms, 10 bands): from 3 s (96 irreducible k-points) to 15 s (1,940 irreducible k-points) on 4 vCPUs (AMD EPYC), summing to 24 s.", "BoltzTraP2, band interpolation and Boltzmann transport (10 atoms, 10 bands, 5,404 irreducible k-points): 81 s on 32 vCPUs (AMD EPYC).", "Together these used 7.3 vCPU-hours."]}}